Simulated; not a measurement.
{"formula": "Na4Ni3MnO8", "space_group": "C2/m", "property": "relaxed structure and formation energy", "method": {"name": "r²SCAN+U (U = 2.4 eV on Ni and 1.7 eV on Mn)", "program": "dft", "known_error": "On oxides and halides with a U in our tests, it missed measured formation enthalpies by 0.03 eV per atom and volumes by 1% on average. Its competing phases and elements may have used any of our builds. Put on one zero, their energies agreed within 0.13 meV per atom in nine of ten, but about one magnetic run in fifty ended in another state."}, "notes": ["A learned potential took the relaxation's first steps, and DFT finished it. No distortion of lower symmetry was looked for, except any that an order of spins or orbitals brings, so the crystal may be unstable against one.", "The hull is built from a list of measured and predicted phases of these elements, in the same method. Most of those were relaxed by a learned potential and then loosely by DFT, which in a few left the potential's cell as it was.", "The energies of the metals with a U, and of O₂, F₂ and Cl₂, each have a shift that is fitted to measured formation enthalpies.", "A label such as Na1 counts that element's sites, in the structure's order.", "The formation energy is relative to bcc Na, Ni's fitted energy, Mn's fitted energy and O₂'s fitted energy.", "Our list of phases has no other structure of this formula, so none was compared.", "In our tests on oxides, the gap in r²SCAN with a U missed measured ones by 0.5 eV on average, and was about as often too wide as too narrow.", "r²SCAN+U can choose the wrong magnetic order, or give one to a crystal that really has none."], "caution": "Some of these results are doubtful; see the notes after them.", "values": {"formation_energy_eV_per_atom": -1.568, "energy_above_hull_meV_per_atom": 10, "band_gap_eV": 0.33, "density_g_per_cm3": 4.7, "volume_Å3_per_atom": 9.95, "magnetic_order": "ferrimagnetic", "kind_of_order_is_decided_in_this_method": false, "net_moment_μB_per_formula_unit": 3.0, "dimensions_of_bonding": 3, "is_polar": false, "nearest_neighbours_Å": {"Mn–O": 1.91, "Ni–O": 1.92, "Na–O": 2.23}, "neighbours": {"Na1": "6 O (2 at 2.34 and 4 at 2.41 Å) [NaO₆ octahedron, angles 81 to 99°]", "Na2": "6 O (2 at 2.28 and 4 at 2.29 Å)", "Na3": "6 O (2 at 2.23, 2 at 2.34 and 2 at 2.45 Å) [NaO₆ octahedron, angles 76 to 104°]", "Ni1": "6 O (2 at 2.04 and 4 at 2.08 Å) [NiO₆ octahedron, angles 81 to 99°]", "Ni2": "6 O (2 at 1.92, 2 at 1.94 and 2 at 2.12 Å) [NiO₆ octahedron, uneven bonds, angles 81 to 99°]", "Mn": "6 O (2 at 1.91 and 4 at 1.94 Å) [MnO₆ octahedron, angles 86 to 94°]", "O1": "3 Ni (2 at 1.92 and 1 at 2.04 Å) and 3 Na (1 at 2.28 and 2 at 2.45 Å)", "O2 and O3": "1 Mn at 1.91 to 1.94 Å, 2 Ni at 1.94 to 2.12 Å and 3 Na at 2.23 to 2.41 Å"}, "shortest_distances_of_other_pairs_Å": {"Na–Na": 2.95, "Ni–Ni": 2.95, "Ni–Mn": 2.95, "Na–Ni": 3.12, "Na–Mn": 3.12}, "lowest_mixture_of_other_formulas": [{"formula": "NaNiO2", "space_group": "C2/m", "share_of_atoms": 0.5, "formation_energy_eV_per_atom": -1.359, "structure_is_from": "the Materials Project"}, {"formula": "Na2NiMnO4", "space_group": "P2/c", "share_of_atoms": 0.5, "formation_energy_eV_per_atom": -1.796, "structure_is_from": "our own calculations"}], "energy_above_that_mixture_meV_per_atom": 10}, "structure": {"cell": {"a": 10.184, "b": 5.972, "c": 6.289, "beta": 123.66}, "sites": [["Na", "2a", 0, 0, 0], ["Na", "2b", 0, 0.5, 0], ["Na", "4e", 0.25, 0.25, 0], ["Ni", "2c", 0, 0, 0.5], ["Ni", "4f", 0.25, 0.25, 0.5], ["Mn", "2d", 0, 0.5, 0.5], ["O", "4i", 0.239, 0, 0.6817], ["O", "4i", 0.2744, 0, 0.2839], ["O", "8j", 0.0214, 0.2661, 0.3068]], "relaxed_in": "r²SCAN+U (U = 2.4 eV on Ni and 1.7 eV on Mn)", "before_relaxation": {"source": "a guess, made by putting other elements into another crystal's structure, and relaxing or resizing it with learned potentials", "space_group": "C2/m", "cell": {"a": 10.163, "b": 5.921, "c": 6.25, "beta": 123.37}, "sites": [["Na", "2a", 0, 0, 0], ["Na", "2b", 0, 0.5, 0], ["Na", "4e", 0.25, 0.25, 0], ["Ni", "2c", 0, 0, 0.5], ["Ni", "4f", 0.25, 0.25, 0.5], ["Mn", "2d", 0, 0.5, 0.5], ["O", "4i", 0.2373, 0, 0.6818], ["O", "4i", 0.2764, 0, 0.2862], ["O", "8j", 0.0221, 0.2643, 0.3068]]}}, "notes_on_the_results": {"notes": ["Through its 6 O, Na1 shares edges with 6 Na and 6 Ni, and corners with 6 Mn. Through their 6 O, Na2 and Na3 each share edges with 6 Na, 4 Ni and 2 Mn, and corners with 6 Ni. Through its 6 O, each Ni shares edges with 6 Na, 4 Ni and 2 Mn, and corners with 6 Na. Through its 6 O, Mn shares edges with 6 Na and 6 Ni, and corners with 6 Na.", "The relaxed crystal is itself among the listed phases, one built by analogy with a form of Na₄Ni₃IrO₈.", "The magnetic order is undecided, since the lowest states are too close to rank with confidence.", "The gap depends on the order: in r²SCAN+U and on the same k-points, another state, with a net moment of 1.0 μB per formula unit, has a gap that is 0.06 eV wider.", "Occupations of the d shells' natural orbitals, out of 1 for each spin, with U = 1.7 eV on Mn and 2.4 eV on Ni: Ni1, majority 1.00 × 4, 0.99 and minority 1.00, 0.99 × 2, 0.17, 0.15; Ni2, majority 1.00 × 2, 0.99 × 2, 0.63 and minority 1.00 × 3, 0.33, 0.24; Mn, majority 1.00, 0.99 × 2, 0.51, 0.50 and minority 0.33, 0.31, 0.12, 0.11 × 2.", "The electrons with a U may settle in several states, and this is the lowest that a search found in this cell.", "Whether the band gap is direct is left open, since the calculated cell is nearly 4 copies of a smaller one, whose bands it folds together."]}, "run_times": {"relaxation_and_ground_state": ["The learned potential PET-OMat, first guess at the structure, which DFT may not use (16 atoms): 10 s on 4 vCPUs (AMD EPYC).", "r²SCAN+U single point, 25 runs (16 atoms): from 14 s (36 k-points, spin-polarised, light settings) to 49 s (60 k-points, spin-polarised) on 4 vCPUs (Intel Xeon), summing to 12 min.", "r²SCAN+U single point, 24 runs (spin-polarised): from 9 s (32 atoms, 42 k-points, light settings) to 59 s (32 atoms, 144 k-points) on 16 vCPUs, summing to 7.3 min.", "r²SCAN+U search for the lowest filling of the orbitals, 3 runs (16 atoms, 16 k-points, spin-polarised, light settings): 28 to 96 s each on 4 vCPUs (Intel Xeon), summing to 3.0 min.", "r²SCAN+U relaxation, 6 runs (spin-polarised): from 21 s (16 atoms, 288 k-points, 2 steps) to 77 s (16 atoms, 288 k-points, 7 steps) on 16 vCPUs, summing to 3.9 min.", "r²SCAN+U single point with band energies, 2 runs (16 atoms, 288 k-points, spin-polarised): 18 s (bands at 32 k-points) and 33 s (bands at 239 k-points) on 16 vCPUs (Intel Xeon).", "Together these used 4.3 vCPU-hours."]}}